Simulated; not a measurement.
{"formula": "CsLiZrS3", "space_group": "Cmcm", "property": "orbital make-up of the electronic states", "method": {"name": "r²SCAN, with Löwdin's projections of the states", "program": "our DFT code", "known_error": "In our tests on 61 crystals, our DFT code and VASP agreed within 0.05 eV on a centre and 1 point on a share nine times in ten, but another choice of orbitals often changes a share by 10 to 60% of itself, and typically moves a centre by 0.1 eV, or by 0.3 for an early metal's d and 0.7 for a metal's p."}, "notes": ["Our DFT code projects the states on free atoms' orbitals, made orthogonal by Löwdin's method, and our own script averages over energy, so counts and shares are approximate.", "A shell's centre is the mean energy of the middle 80% of its filled states, over all its element's atoms, and its marks are the means around their 10% and 90% points. Its count includes its share of the bonds, so a formally empty shell has one too.", "Energies are from the valence-band top, and states are counted down to −17 eV. A shell may have gaps between its marks, so its centre is a mean and needn't be a level. Weight in a distant band can pull a mark far out, and the centre too.", "The shares of the highest filled and the lowest empty state are means over any states that are degenerate with them. Those within 0.3 eV can differ, since a flatter band nearby can outweigh that state.", "The rest of the states lies in shells that aren't named, such as most elements' outer s, or in no orbital, as between the atoms. Most metals' empty p shells aren't projected on, so their neighbours' counts and shares take in part of that weight.", "The empty d shell of Cs isn't projected on, so the other atoms' shares take in part of that weight.", "These states are calculated without spin–orbit coupling, which would split Cs 5p.", "The remaining notes are on the crystal's structure and ground state.", "The gap in r²SCAN is typically 20 to 30% too narrow, by our tests."], "values": {"filled_shells": {"Cs 5p": {"electrons_per_atom": 6.0, "centre_eV": -7.62, "lower_mark_eV": -8.2, "upper_mark_eV": -7.3}, "Zr 4d": {"electrons_per_atom": 2.6, "centre_eV": null, "lower_mark_eV": null, "upper_mark_eV": -1.4}, "S 3p": {"electrons_per_atom": 4.9, "centre_eV": -1.75, "lower_mark_eV": -3.1, "upper_mark_eV": -0.5}}, "shares_within_0.3_eV_of_the_valence_band_top_percent": {"S 3p": 95, "Zr 4d": 2, "the rest": 3}, "shares_within_0.3_eV_of_the_conduction_band_bottom_percent": {"Zr 4d": 89, "S 3p": 5, "the rest": 5}, "shares_of_the_highest_filled_state_percent": {"S 3p": 99, "the rest": 1}, "shares_of_the_lowest_empty_state_percent": {"Zr 4d": 95, "the rest": 5}}, "structure": {"cell": {"a": 3.846, "b": 15.249, "c": 10.089}, "sites": [["Cs", "4c", 0, 0.2626, 0.25], ["Li", "4c", 0, 0.5418, 0.25], ["Zr", "4a", 0, 0, 0], ["S", "4c", 0, 0.9555, 0.25], ["S", "8f", 0, 0.3891, 0.5433]], "relaxed_in": "r²SCAN", "starting_structure": "a calculated one, made by putting other elements into a structure from the Materials Project or the Crystallography Open Database and relaxing it with the learned potential PET-OMat"}, "ground_state": {"method": "r²SCAN", "program": "our DFT code", "energy_above_hull_meV_per_atom": 7, "magnetic_order": "none"}, "notes_on_the_results": {"notes": ["Part of Zr 4d lies far down, among the s bands, which pull its lower mark down to −9.3 eV, and can pull its centre too, which comes out at −2.93 eV, so neither is given as a value.", "The highest energy at which Cs 5p holds most of the states is −7.09 eV, and the next band begins 3.30 eV above that."]}, "run_times": {"this_property": ["Our DFT code, r²SCAN single point with density of states (12 atoms, 147 k-points, 1,350-point k-mesh for the density of states): 21 s on 16 vCPUs (AMD EPYC)."]}}